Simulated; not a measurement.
{"formula": "Ba3GaI2", "space_group": "C2/m", "property": "relaxed structure and formation energy", "method": {"name": "r²SCAN+rVV10", "program": "dft", "known_error": "On compounds with a large volume per atom in our tests, it missed measured formation enthalpies by 0.06 eV per atom and volumes by 1.7% on average. Its competing phases and elements may have used any of our builds. Put on one zero, their energies agreed within 0.13 meV per atom in nine of ten, but about one magnetic run in fifty ended in another state."}, "notes": ["A learned potential took the relaxation's first steps, and DFT finished it. No distortion of lower symmetry was looked for, except any that an order of spins or orbitals brings, so the crystal may be unstable against one.", "The values with spin–orbit coupling rest on a further run, with no atom moved and the spins started along c. All the others leave it out.", "The hull is built from a list of measured and predicted phases of these elements, in the same method. Most of those were relaxed by a learned potential and then loosely by DFT, which in a few left the potential's cell as it was.", "The states at the Fermi level are averaged over about 0.1 eV.", "A label such as Ba1 counts that element's sites, in the structure's order.", "The formation energy is relative to bcc Ba, α-Ga and solid I₂.", "Our list of phases has no other structure of this formula, so none was compared.", "Without a U, r²SCAN+rVV10 can turn an insulating oxide or halide with moments into a metal.", "r²SCAN+rVV10 can give a metal moments that are too large, or that the real one lacks, and can choose the wrong order."], "values": {"formation_energy_eV_per_atom": -1.23, "energy_above_hull_meV_per_atom": 39, "cohesive_energy_eV_per_atom": 3.33, "band_gap_eV": 0.0, "states_at_fermi_level_per_eV_per_atom": 0.36, "unenhanced_sommerfeld_coefficient_mJ_per_K2_per_mol_of_atoms": 0.84, "density_g_per_cm3": 4.66, "volume_Å3_per_atom": 43.66, "magnetic_order": "antiferromagnetic", "kind_of_order_is_decided_in_this_method": true, "net_moment_μB_per_formula_unit": 0.0, "formation_energy_with_spin_orbit_eV_per_atom": -1.221, "band_gap_with_spin_orbit_eV": 0.0, "states_at_fermi_level_with_spin_orbit_per_eV_per_atom": 0.36, "dimensions_of_bonding": 3, "is_polar": false, "nearest_neighbours_Å": {"Ba–Ga": 3.28, "Ba–I": 3.5}, "neighbours": {"Ba1": "2 Ga at 3.35 Å and 4 I (1 at 3.50, 1 at 3.52 and 2 at 3.65 Å)", "Ba2": "2 Ga at 3.28 and 3.33 Å and 4 I (1 at 3.59, 1 at 3.62 and 2 at 3.73 Å)", "Ga": "6 Ba (2 at 3.28, 2 at 3.33 and 2 at 3.35 Å) [octahedron, angles 82 to 93°]", "I1": "6 Ba (2 at 3.50 and 4 at 3.59 Å) [IBa₆ octahedron, angles 84 to 96°]", "I2": "6 Ba (2 at 3.52 and 4 at 3.73 Å) [IBa₆ octahedron, angles 82 to 98°]", "I3": "6 Ba (2 at 3.62, 2 at 3.65 and 2 at 3.73 Å) [IBa₆ octahedron, angles 81 to 101°]"}, "lowest_mixture_of_other_formulas": [{"formula": "Ba6GaI5", "space_group": "C2/m", "share_of_atoms": 0.667, "formation_energy_eV_per_atom": -1.452, "structure_is_from": "Alexandria"}, {"formula": "Ba2Ga2I", "space_group": "P6_3/mmc", "share_of_atoms": 0.278, "formation_energy_eV_per_atom": -1.084, "structure_is_from": "OQMD"}, {"formula": "Ba", "share_of_atoms": 0.056}], "energy_above_that_mixture_meV_per_atom": 39}, "structure": {"cell": {"a": 8.467, "b": 14.946, "c": 8.744, "beta": 108.77}, "sites": [["Ba", "4i", 0.2814, 0, 0.7809], ["Ba", "8j", 0.2439, 0.3221, 0.7747], ["Ga", "4g", 0, 0.3309, 0], ["I", "2a", 0, 0, 0], ["I", "2d", 0, 0.5, 0.5], ["I", "4h", 0, 0.155, 0.5]], "relaxed_in": "r²SCAN+rVV10", "before_relaxation": {"source": "a calculated one from the Alexandria database", "space_group": "C2/m", "cell": {"a": 8.672, "b": 14.992, "c": 8.946, "beta": 108.72}, "sites": [["Ba", "4i", 0.2865, 0, 0.7841], ["Ba", "8j", 0.2466, 0.3205, 0.779], ["Ga", "4g", 0, 0.3318, 0], ["I", "2a", 0, 0, 0], ["I", "2d", 0, 0.5, 0.5], ["I", "4h", 0, 0.1562, 0.5]]}}, "notes_on_the_results": {"notes": ["Through its 4 I, each Ba shares edges with 5 Ba, and corners with 10 Ba (Ba–I–Ba 81 to 180°). That count leaves out Ga.", "The relaxed crystal is itself among the listed phases, one from Alexandria."]}, "run_times": {"relaxation_and_ground_state": ["The learned potential PET-MAD, first guess at the structure, which DFT may not use (12 atoms): 11 s on 4 vCPUs (AMD EPYC).", "r²SCAN+rVV10 single point, 17 runs: from 14 s (12 atoms, 100 k-points, light settings) to 3.1 min (24 atoms, 64 k-points, spin-polarised, light settings) on 16 vCPUs, summing to 15 min.", "r²SCAN+rVV10 relaxation, 5 runs (spin-polarised): from 52 s (24 atoms, 96 k-points, 2 steps) to 2.1 min (24 atoms, 48 k-points, 6 steps) on 16 vCPUs, summing to 6.9 min.", "r²SCAN+rVV10 single point with band energies (24 atoms, 96 k-points, bands at 83 k-points, spin-polarised): 2.1 min on 16 vCPUs (AMD EPYC).", "r²SCAN+rVV10 single point with density of states (24 atoms, 24 k-points, 192-point k-mesh for the density of states, spin-polarised): 2.9 min on 16 vCPUs (Intel Xeon).", "r²SCAN+rVV10+SOC single point with density of states (24 atoms, 24 k-points, 192-point k-mesh for the density of states): 7.0 min on 16 vCPUs (Intel Xeon).", "Together these used 9.0 vCPU-hours."]}}